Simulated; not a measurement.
{"formula": "Sc5SiTe4", "space_group": "I4/m", "property": "surface energy and work function", "of": {"face": "(1 0 0)", "terminations": ["half a plane of ScTe, with ScSi at 0.86 Å beneath it as cut", "half a plane of ScTe, with Te at 0.95 Å beneath it as cut"]}, "method": {"name": "r²SCAN on a slab", "program": "dft", "known_error": "In our r²SCAN tests on four faces of Fe and Ni, work functions were 0.25 to 1.0 eV too low, and Fe's mean surface energy matched measurement; other magnets' are untested."}, "notes": ["The slab was started in the crystal's magnetic order, and no other was tried at the face.", "The surface stress is rough: in our test on one face of a metal, it went from 0.8 to 1.9 N/m with the mesh and the thickness.", "The cut leaves half of one plane on each side, and a face that ends in a whole plane can have very different values.", "The cut breaks 12.2 Sc–Te (2.95 to 3.17 Å), 3.7 Sc–Sc (3.68 Å) and 2.8 Sc–Si (2.60 Å) bonds per nm², for the two new faces together.", "The slab's two sides differ, so its energy and stress are their means, and any pair of numbers is in the order of the terminations.", "The slab is bare and stoichiometric. A learned potential (PET-OMat) chose its cut and starting positions, from which r²SCAN relaxed it, with its middle held. A reconstruction may have been missed, and no other thickness was tried.", "The values leave out spin–orbit coupling."], "caution": "The crystal's structure or ground state is in some doubt; see the notes after the results.", "structure": {"cell": {"a": 9.244, "c": 5.775}, "sites": [["Sc", "2a", 0, 0, 0], ["Sc", "8h", 0.2337, 0.408, 0], ["Si", "2b", 0, 0, 0.5], ["Te", "8h", 0.0932, 0.6948, 0]], "relaxed_in": "r²SCAN", "starting_structure": "a calculated one from the Alexandria database", "slab": {"atoms": 60, "thickness_A": 13.9, "surface_cell": {"a": 5.77, "b": 18.49, "gamma": 90.0}}}, "values": {"mean_surface_energy_J_per_m2": 0.72, "work_function_eV": [3.55, 3.36], "mean_tensile_surface_stress_averaged_over_directions_N_per_m": 1.0, "outer_atoms_move_out_from_slab_middle_A": [{"Sc": -0.23, "Te": 0.16}, {"Sc": -0.56, "Te": 0.12}]}, "ground_state": {"method": "r²SCAN", "program": "dft", "energy_above_hull_meV_per_atom": 23, "magnetic_order": "ferromagnetic", "kind_of_order_is_decided_in_this_method": false}, "notes_on_the_results": {"notes": ["Another cut of this face gives 0.65 J/m², as the mean of its two sides.", "The remaining notes are on the crystal's structure and ground state.", "The magnetic order is undecided, since the lowest states are too close to rank with confidence. DFT often gives a metal weak moments that the real one lacks, so this one's may not be real."]}, "run_times": {"this_property": ["The learned potential PET-OMat, first guess at the structure, which DFT may not use (10 atoms): 10 s on 4 vCPUs (AMD EPYC).", "The learned potential PET-OMat, screening and relaxations of candidate slabs, 3 runs (at most 96 atoms): from 38 s (1 face) to 2.9 min (14 faces) on 16 vCPUs (AMD EPYC), summing to 4.7 min.", "r²SCAN relaxation in a fixed cell, 4 runs (spin-polarised, cell with vacuum): from 60 s (20 atoms, 49 k-points, 5 steps) to 26 min (60 atoms, 14 k-points, 5 steps) on 16 vCPUs (AMD EPYC), summing to 36 min.", "r²SCAN single point, 8 runs (spin-polarised): from 30 s (10 atoms, 10×10×10 k-mesh) to 5.8 min (60 atoms, 30 k-points, cell with vacuum) on 16 vCPUs (AMD EPYC), summing to 17 min.", "Together these used 15 vCPU-hours.", "These runs were for 4 cuts of its faces together."]}}